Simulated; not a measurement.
{"reaction": "[GeCl(H₂O)₂]⁺ ⇌ [GeCl(OH)(H₂O)] + H⁺", "what": "Loss of a proton from Ge(II) with 1 × chloride, at a net charge of +1", "ligand": {"name": "chloride", "as_a_neutral_molecule": "HCl", "SMILES_without_its_movable_protons,_and_with_its_donors_numbered": "[Cl-:1]"}, "about": "An equilibrium in water at 25 °C and infinite dilution, of the sort that decides what wet etches, cleans and polishes dissolve and keep in solution. A complex here has one central atom, and is given in its lowest form found, with whatever number of bound waters that has. Ions and ligands are crossed to fill series, so many of these species would really precipitate, polymerise or react further, or form too slowly to be seen, and none of that is considered.", "series": ["Loss of a proton from M(II) with 1 × chloride, at a net charge of +1", "Loss of a proton from Ge(II) with 1 × L, at a net charge of +1", "Loss of a proton from Ge(II) with n × chloride, at a net charge of +2 − n", "Loss of a proton from Ge(II) with 1 × chloride, at a net charge of q"], "method": {"solvent": "There are two models of the water, both inside a continuum. The fuller one gives each solute 12 explicit outer waters, beyond any that are bound to its centre. The other has no outer waters. The continuum has no hydrogen bonds, and hydrates small or highly charged ions too weakly, so without outer waters a reaction that neutralises charge is often too favourable by many powers of ten.", "structures": "The learned potential OrbMol-v2, with a cheap continuum and corrections from DFT, searched the number of bound waters, the donors, the protons' places, the shape and the conformation. The lowest forms were then relaxed in B3LYP-D4 by PySCF, in C-PCM water with SMD's radii, with def2-SVP on H to F, def2-TZVP on heavier atoms (less the main groups' f functions), and diffuse functions on N, chalcogens and halogens. They were ranked by their free energy in ωB97M-V, the main method, less 8 kJ/mol for each bound water, which is our estimate of its gain from outer waters. The lowest was given outer waters, as were any close second and any likely form with one or two more bound waters, which may last only among outer ones. The lowest of those was then taken, by that method and the potential's vibrations, or by DFT's own where those were in doubt. It's used in every method. The model with no outer waters uses the form from which that cluster was begun, which needn't be its own lowest. Except under its clusters, a species is described below as it is with no outer waters.", "outer_waters": "The learned potential searched about 250 arrangements of the outer waters on that form, and B3LYP-D4 relaxed the whole of the likeliest cluster in which the solute keeps its protons and ligands. Its vibrations are from one-sided differences of DFT's forces, less the potential's estimate of their anharmonic error. A solute X has the chemical potential of X(H₂O)₁₂, less that of (H₂O)₁₂ at a twelfth of the liquid's concentration. One minimum so stands for the liquid's many arrangements. Bound waters may come off as it relaxes, which leaves more than 12 outer ones, and those further ones are subtracted at water's own chemical potential. The solute's conformation isn't searched again among the waters, so it may keep an inner hydrogen bond that they would really open. A free ligand, or an ion with only water's ligands, usually has the mean of two or three independent searches. Any CCSD(T) value with outer waters is ωB97M-V's, plus what CCSD(T) changes in the reaction without them, in which each proton is for this counted as H₃O⁺ less H₂O. There is none if a species has another form among the waters.", "free_energies": "All methods share the terms for nuclear motion: a rigid rotor with B3LYP-D4's unscaled harmonic vibrations, from differences of its forces, with Grimme's free-rotor entropy for modes under about 100 cm⁻¹. Small imaginary wavenumbers, which waters' nearly free turns often give, count as real. The terms include the spin's multiplicity and the symmetry number, which for a complex and its clusters is that of its donors on the nearest ideal polyhedron, halved if it's chiral and its ligand isn't. A linear complex has the whole molecule's, if that is larger. Other forms, conformers and orbital degeneracy aren't counted. Solutes are at 1 mol/L, and water is the pure liquid.", "energies": "Final energies are single points by PySCF, in the def2-TZVPD basis with density fitting, in SMD's continuum of water at 25 °C, with SMD18's radii for Br and I and at least 2 Å for each metal. Elements past Kr have def2's scalar-relativistic core potentials, and there is no other relativity, no spin–orbit coupling and no counterpoise correction. The second continuum is C-PCM, with 1.2 times the van der Waals radii (1.32 Å for H, and at least 2.4 Å for metals) and no surface tensions. The values in a vacuum are on the same structures. There most ions with two or more negative charges don't bind their last electrons, which only the basis holds in. CCSD(T) is a composite estimate of its basis limit in a vacuum, with ωB97M-V's solvation energy added: Hartree–Fock in quadruple zeta, MP2's correlation extrapolated from triple and quadruple zeta (both by PySCF), and Psi4's DLPNO-CCSD(T) less its local MP2 in triple zeta, with its normal cut-offs, but for a tight one on pairs and looser ones on triples. The bases are jun-cc-pV(n+d)Z for H, B to F and Al to Cl, cc-pwCVnZ for the d block, and aug-cc-pwCVnZ less its highest diffuse shell for the heavier p block, with core potentials from Cu on. The d block's outer cores and the heavier p block's d shells are correlated, and other cores are frozen. On 14 small reactions of ours, the local approximation was 0.014 eV (0.6% of their mean size) from canonical CCSD(T) on average, and at most 0.04 eV (3%), and bound every complex a little too weakly.", "water": "With outer waters, a water molecule's chemical potential is the step from (H₂O)₁₂ to (H₂O)₁₃, by the means of about 16 searches of each. Without them, it's that of one molecule in the continuum, at 55.34 mol/L.", "protons": "With outer waters, the proton's chemical potential is calculated, as the step from (H₂O)₁₂ to H⁺(H₂O)₁₂. Without them it isn't calculated: its hydration free energy is −1112.5 kJ/mol, which Tissandier and colleagues derived from measurements (as given by Kelly, Cramer and Truhlar, J. Phys. Chem. B 111, 408).", "properties": "Charges, spins and Wiberg's bond orders are of ωB97M-V's orbitals in SMD, in intrinsic atomic orbitals that are built on the free atoms' Hartree–Fock orbitals. The frontier levels are that calculation's too, where the lowest empty one is often a diffuse state, and the dipole is about the centre of mass.", "tests": "Of 464 species that were searched again with twice the starts, 13 came out over 14 kJ/mol lower with outer waters, which is 2.5 powers of ten in a constant, and 13 as much higher. The largest fall was 25 kJ/mol. Of 925 searches of outer waters on ions that had several, 1 ended over 25 kJ/mol above their middle one, or the lower of two. Such a stray is left out, but wouldn't be noticed in a complex with a ligand, which nearly always has only one. In 189 reactions with no outer waters, ωB97M-V/def2-QZVPPD was 2.9 kJ/mol from the main method on average (4.2% of their free energies' mean size). In 189 reactions with no outer waters, ωB97M-V by Psi4 was 0.9 kJ/mol from the main method on average (1.3% of their free energies' mean size).", "runs": "The runs below include those on rival forms, whose warnings needn't apply to the forms that are used."}, "results": [{"model": "with 12 outer waters", "equation": "[GeCl(H₂O)₂]⁺ ⇌ [GeCl(OH)(H₂O)] + H⁺", "known_error": "Against 183 pKa values of complexes and oxoacids that were measured, or follow from measured constants, ωB97M-V's values with 12 outer waters were 1.6 powers of ten off on average (26% of their mean size), with a mean error of −0.3. The other methods' average misses were: PBE0-D3(BJ) 2.2, r²SCAN-D4 2.6, CCSD(T) 2.1 (on 81). Between like-charged cases that differ only in the ion or the ligand, the 1548 changes were off by 55% of their measured mean size, and 90% of the 1221 of a power of ten or more had the right sign. Within one oxidation state, the 563 changes were off by 80% of their measured mean size, and 85% of the 362 of a power of ten or more had the right sign. The check of ωB97M-V, whose marks were 2 powers of ten, 50% and 85%, was missed. For the 50 with this case's charges, the mean error was −0.1, with a standard deviation of 2.5. For the 4 with this ligand, the mean error was +0.8. Too few have this ion to give an error for those.", "scatter": "Independent searches of one solute's outer waters scatter by about 6 kJ/mol, which here is a standard deviation of about 1.4 in the value.", "pKa": {"ωB97M-V": 1.3, "PBE0-D3(BJ)": 1.2, "r²SCAN-D4": 0.1}, "agreement": "The 3 methods agree in sign, and span 1.2, or 92% of ωB97M-V's value. They share the structures and the model of the water, whose errors aren't in that spread."}, {"model": "with no outer waters", "equation": "[GeCl(H₂O)₂]⁺ + H₂O ⇌ [GeCl(OH)(H₂O)₂] + H⁺", "known_error": "Against 184 pKa values of complexes and oxoacids that were measured, or follow from measured constants, ωB97M-V's values with no outer waters were 3.7 powers of ten off on average (61% of their mean size), with a mean error of −1.6. The other methods' average misses were: PBE0-D3(BJ) 3.7, r²SCAN-D4 3.6, LC-ωPBE-D3(BJ) 3.8, CCSD(T) 4.3 (on 98). Between like-charged cases that differ only in the ion or the ligand, the 1583 changes were off by 91% of their measured mean size, and 87% of the 1256 of a power of ten or more had the right sign. Within one oxidation state, the 564 changes were off by 118% of their measured mean size, and 85% of the 363 of a power of ten or more had the right sign. The check of ωB97M-V, whose marks were 2 powers of ten, 50% and 85%, was missed. For the 50 with this case's charges, the mean error was −2.6, with a standard deviation of 3.1. For the 4 with this ligand, the mean error was −2.4. Too few have this ion to give an error for those.", "pKa": {"ωB97M-V": -4.0, "PBE0-D3(BJ)": -1.8, "r²SCAN-D4": -3.5, "LC-ωPBE-D3(BJ)": -1.4, "CCSD(T)": -1.9}, "agreement": "The 5 methods agree in sign, and span 2.6, or 65% of ωB97M-V's value. They share the structures and the model of the water, whose errors aren't in that spread.", "in_another_continuum": {"ωB97M-V in C-PCM": -9.2}}], "free_energy's_parts_kJ_per_mol": {"ωB97M-V energy in a vacuum": 834.5, "ωB97M-V SMD solvation": 282.5, "the protons' cited hydration": -1112.5, "B3LYP-D4 nuclear motion, with spin and symmetry": -27.6, "total with no outer waters": -23.0, "ωB97M-V change to the model with outer waters": 30.2, "total with 12 outer waters": 7.2}, "species": [{"species": "[GeCl(H₂O)₂]⁺", "spin": "singlet", "coordination_number": 3, "shape": "trigonal pyramidal", "bonds_to_the_centre": [{"donor": "Cl", "B3LYP-D4_lengths_Å": [2.263], "ωB97M-V_bond_orders": [0.91]}, {"donor": "H₂O", "B3LYP-D4_lengths_Å": [2.097, 2.1], "ωB97M-V_bond_orders": [0.45, 0.45]}], "ωB97M-V_charges_e": {"Ge": 0.89, "Cl": -0.4, "H₂O, on average": 0.26}, "most_positive_proton": {"on": "O", "ωB97M-V_charge_e": 0.456, "B3LYP-D4_bond_length_Å": 0.976}, "ωB97M-V_levels_eV": {"highest filled": -10.334, "lowest empty": 0.589}, "ωB97M-V_dipole_D": 11.3, "ωB97M-V_SMD_solvation_energy_kJ_per_mol": -347.0, "CCSD_T1_diagnostic": 0.0121, "B3LYP-D4_zero_point_energy_kJ_per_mol": 131.5, "symmetry_number": 1, "searched": {"relaxations by the learned potential": 132, "constitutions ranked by DFT": 4, "forms that DFT began to relax": 6}, "other_forms": [{"form": "[GeCl(H₂O)₃]⁺", "spin": "singlet", "shape": "seesaw", "donors": {"Cl": 1, "H₂O": 3}, "free_energy_above_it_with_no_outer_waters_kJ_per_mol": {"ωB97M-V": 4.4, "PBE0-D3(BJ)": 4.4, "r²SCAN-D4": 1.7, "LC-ωPBE-D3(BJ)": 9.0}}, {"form": "[GeCl(H₂O)₄]⁺", "spin": "singlet", "shape": "square pyramidal", "donors": {"Cl": 1, "H₂O": 4}, "free_energy_above_it_with_no_outer_waters_kJ_per_mol": {"ωB97M-V": 21.4, "PBE0-D3(BJ)": 21.1, "r²SCAN-D4": 19.2, "LC-ωPBE-D3(BJ)": 29.0}}], "B3LYP-D4_harmonic_wavenumbers_cm⁻¹": "60 110 155 167 181 297 305 348 459 490 682 705 1576 1587 3676 3678 3754 3756", "B3LYP-D4_atoms_Å": "Ge 0.000 0.000 0.000; Cl -1.805 -0.835 1.080; O -1.125 1.634 -0.687; O -0.515 -1.090 -1.716; H 0.057 -0.942 -2.493; H -1.970 1.469 -1.150; H -1.437 -1.070 -2.039; H -0.625 2.265 -1.239", "forms_compared_with_outer_waters": {"about": "Each is from its own search, and as DFT left it. Their free energies are by ωB97M-V and the learned potential's vibrations, and are unsure by about 10 kJ/mol. ", "forms": [{"form": "[GeCl(H₂O)₂]⁺", "spin": "singlet", "shape": "trigonal pyramidal", "donors": {"Cl": 1, "H₂O": 2}, "free_energy_kJ_per_mol": 0}, {"form": "[GeCl(H₂O)₃]⁺", "spin": "singlet", "shape": "seesaw", "donors": {"Cl": 1, "H₂O": 3}, "free_energy_kJ_per_mol": 2}]}, "its_clusters_with_outer_waters": [{"hydrogen_bonds_given_to_the_outer_waters": 4, "hydrogen_bonds_taken_from_them": 1, "ωB97M-V_charge_on_them_e": 0.45, "B3LYP-D4_bonds_to_the_centre_Å": {"Cl": [2.305], "H₂O": [1.999, 2.027]}, "ωB97M-V_chemical_potential_less_that_with_no_outer_waters_kJ_per_mol": -37.6}], "the_first_cluster's_B3LYP-D4_atoms_Å": "Ge 0.000 0.000 0.000; Cl -1.724 -0.580 1.417; O -1.274 0.901 -1.294; O -0.123 -1.739 -0.977; H 0.241 -1.670 -1.931; H -2.034 0.345 -1.672; H -1.027 -2.206 -1.057; H -0.769 1.297 -2.097; O -3.492 -3.846 0.990; H -3.340 -3.148 1.648; H -4.457 -3.947 0.963; O -3.109 -0.587 -2.402; H -2.990 -1.495 -2.015; H -4.046 -0.358 -2.309; O 4.310 1.157 -4.960; H 5.039 0.516 -4.965; H 4.744 2.018 -4.854; O 2.403 0.640 -3.083; H 2.809 0.670 -2.202; H 3.131 0.830 -3.727; O -1.962 3.554 -0.469; H -1.809 2.598 -0.620; H -1.671 3.713 0.443; O -2.391 -2.930 -1.339; H -2.814 -3.301 -0.526; H -2.218 -3.682 -1.966; O -0.316 4.508 -2.480; H 0.472 4.929 -2.104; H -0.874 4.264 -1.701; O 0.754 -4.203 -3.956; H 1.439 -4.634 -3.421; H 0.855 -3.239 -3.776; O -0.008 1.923 -3.288; H 0.920 1.591 -3.224; H 0.000 2.891 -3.080; O -1.359 -0.195 -4.575; H -2.070 -0.356 -3.918; H -0.986 0.670 -4.307; O 0.737 -1.512 -3.406; H -0.026 -1.094 -3.886; H 1.424 -0.803 -3.350; O -1.755 -4.888 -3.085; H -2.321 -4.907 -3.872; H -0.852 -4.659 -3.423"}, {"species": "[GeCl(OH)(H₂O)₂]", "spin": "singlet", "coordination_number": 4, "shape": "seesaw", "opposite_each_other": ["H₂O and H₂O"], "bonds_to_the_centre": [{"donor": "Cl", "B3LYP-D4_lengths_Å": [2.332], "ωB97M-V_bond_orders": [0.78]}, {"donor": "OH", "B3LYP-D4_lengths_Å": [1.861], "ωB97M-V_bond_orders": [0.78]}, {"donor": "H₂O", "B3LYP-D4_lengths_Å": [2.485, 2.494], "ωB97M-V_bond_orders": [0.21, 0.21]}], "ωB97M-V_charges_e": {"Ge": 0.76, "Cl": -0.49, "OH": -0.51, "H₂O, on average": 0.12}, "most_positive_proton": {"on": "O", "ωB97M-V_charge_e": 0.423, "B3LYP-D4_bond_length_Å": 0.972}, "ωB97M-V_levels_eV": {"highest filled": -9.023, "lowest empty": 0.881}, "ωB97M-V_dipole_D": 7.85, "ωB97M-V_SMD_solvation_energy_kJ_per_mol": -95.3, "CCSD_T1_diagnostic": 0.0129, "B3LYP-D4_zero_point_energy_kJ_per_mol": 159.7, "symmetry_number": 1, "searched": {"relaxations by the learned potential": 132, "constitutions ranked by DFT": 3, "forms that DFT began to relax": 6}, "other_forms": [{"form": "[GeCl(OH)(H₂O)]", "spin": "singlet", "shape": "trigonal pyramidal", "donors": {"Cl": 1, "H₂O": 1, "OH": 1}, "free_energy_above_it_with_no_outer_waters_kJ_per_mol": {"ωB97M-V": -14.2, "PBE0-D3(BJ)": -15.0, "r²SCAN-D4": -14.2, "LC-ωPBE-D3(BJ)": -17.4}}, {"form": "[GeCl(OH)]", "spin": "singlet", "shape": "bent", "donors": {"Cl": 1, "OH": 1}, "free_energy_above_it_with_no_outer_waters_kJ_per_mol": {"ωB97M-V": 1.2, "PBE0-D3(BJ)": 1.0, "r²SCAN-D4": 5.7, "LC-ωPBE-D3(BJ)": -1.6}}], "B3LYP-D4_harmonic_wavenumbers_cm⁻¹": "37 59 75 86 108 129 156 172 203 256 280 389 390 452 461 547 849 1576 1580 3742 3744 3767 3822 3825", "B3LYP-D4_atoms_Å": "Ge 0.000 0.000 0.000; Cl -2.269 -0.317 0.433; O 0.341 -1.827 -0.097; O 0.299 -0.132 2.472; O -0.649 -0.044 -2.399; H -0.058 -0.964 2.827; H 1.285 -1.974 -0.274; H -1.158 -0.844 -2.610; H 0.150 -0.110 -2.948; H 1.248 -0.168 2.674", "its_clusters_with_outer_waters": [{"its_form_in_this_cluster": {"form": "[GeCl(OH)(H₂O)]", "spin": "singlet", "shape": "trigonal pyramidal", "donors": {"Cl": 1, "OH": 1, "H₂O": 1}}, "hydrogen_bonds_given_to_the_outer_waters": 3, "hydrogen_bonds_taken_from_them": 3, "ωB97M-V_charge_on_them_e": 0.06, "B3LYP-D4_bonds_to_the_centre_Å": {"Cl": [2.354], "OH": [1.878], "H₂O": [2.104]}, "ωB97M-V_chemical_potential_less_that_with_no_outer_waters_kJ_per_mol": -5.4}], "the_first_cluster's_B3LYP-D4_atoms_Å": "Ge 0.000 0.000 0.000; Cl -2.303 -0.396 0.285; O 0.444 -1.818 0.152; O 0.153 -0.299 3.609; O -0.165 -0.128 -2.093; H 0.004 -1.228 3.332; H 1.396 -1.967 -0.059; H -0.903 -0.699 -2.473; H 0.680 -0.529 -2.447; H 1.057 -0.096 3.280; O -2.937 -3.624 -0.206; H -2.875 -2.655 -0.122; H -2.071 -3.874 -0.610; O 2.036 -1.427 -2.910; H 2.711 -1.019 -3.474; H 2.506 -1.761 -2.105; O 0.224 -3.346 -3.703; H 0.969 -2.716 -3.551; H 0.486 -3.913 -4.443; O 3.884 -2.174 1.945; H 4.790 -2.337 2.249; H 3.355 -2.977 2.211; O -0.362 -4.079 -1.080; H -0.122 -3.211 -0.658; H -0.203 -3.930 -2.039; O 2.311 -4.312 2.445; H 1.434 -3.875 2.583; H 2.245 -4.689 1.540; O 3.060 -2.531 -0.657; H 3.506 -2.316 0.195; H 2.832 -3.486 -0.590; O -0.048 -2.916 2.591; H 0.077 -2.546 1.681; H -0.893 -3.424 2.557; O 2.052 -5.082 -0.253; H 2.301 -5.917 -0.678; H 1.139 -4.868 -0.575; O -2.445 -4.287 2.417; H -2.674 -4.111 1.469; H -2.335 -5.248 2.475; O -1.937 -1.736 -3.243; H -1.263 -2.379 -3.567; H -2.316 -1.334 -4.040; O 2.737 0.232 2.639; H 3.292 0.630 3.327; H 3.173 -0.629 2.429"}], "run_times": ["a search by a learned potential (OrbMol-v2, with a cheap continuum), with single points and forces by B3LYP-D4 in C-PCM water in PySCF, 2 runs (10 to 14 atoms): 84 to 92 s each on 8 vCPUs (AMD EPYC, Intel Xeon).", "relaxation of the likeliest forms by B3LYP-D4 in C-PCM water, in PySCF (14 atoms): 222 s on 8 vCPUs (AMD EPYC).", "a search by a learned potential (OrbMol-v2, with a cheap continuum), with single points by B3LYP-D4 in C-PCM water in PySCF (3 atoms): 18 s on 8 vCPUs (AMD EPYC).", "relaxation of the likeliest forms by B3LYP-D4 in C-PCM water, in PySCF, 2 runs (3 to 10 atoms): 17 to 320 s each on 4 vCPUs (AMD EPYC).", "vibrations by B3LYP-D4 in C-PCM water, in PySCF, 6 runs (3 to 11 atoms): 5 to 217 s each on 4 vCPUs (AMD EPYC, Intel Xeon).", "def2-TZVPD single points in PySCF, in four functionals in SMD water, and in ωB97M-V also in C-PCM and a vacuum, 8 runs (3 to 14 atoms): 11 to 188 s each on 4 vCPUs (AMD EPYC, Intel Xeon).", "vibrations by B3LYP-D4 in C-PCM water, in PySCF (14 atoms): 188 s on 16 vCPUs (AMD EPYC).", "a search of outer waters by a learned potential (OrbMol-v2, with a cheap continuum), 5 runs (43 to 50 atoms): 520 to 956 s each on 32 vCPUs (AMD EPYC, Intel Xeon).", "relaxation with outer waters by B3LYP-D4 in C-PCM water, in PySCF, 5 runs (43 to 50 atoms): 384 to 921 s each on 16 vCPUs (AMD EPYC, Intel Xeon).", "def2-TZVPD single points in PySCF, in three functionals in SMD water, 5 runs (43 to 50 atoms): 533 to 881 s each on 16 vCPUs (AMD EPYC).", "vibrations with outer waters by B3LYP-D4 in C-PCM water, in PySCF, 3 runs (44 to 46 atoms): 1,102 to 2,252 s each on 32 vCPUs (AMD EPYC)."]}